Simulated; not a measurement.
{"formula": "YMn4Fe8", "space_group": "I4/mmm", "property": "magnetic ground state among collinear orders", "method": {"name": "r²SCAN", "program": "dft", "known_error": "On metals of V to Ni other than oxides and halides in our tests, it told rightly whether a magnet has a net moment or is an antiferromagnet in 82 of 96, made strong magnets' net moments 14% too large on average, and gave moments to 13 of 22 that have no magnetic order. Its competing phases and elements may have used any of our builds. Put on one zero, their energies agreed within 0.13 meV per atom in nine of ten, but about one magnetic run in fifty ended in another state."}, "notes": ["The moments are spins alone, and a site's is that within a sphere whose radius is about 0.4 of its atom's shortest bond.", "A label such as Fe1 counts that element's sites, in the structure's order.", "r²SCAN puts the magnetic metals Cr, Fe and Co too low in energy beside many of their compounds, so one that has been made can seem unstable, most of all where that element is among its competing phases.", "Plain r²SCAN's moments in the antiferromagnetic metals that we tested were about right where the measured ones are large, but 1 to 2 μB too high where those are about 2 μB or less. Plain r²SCAN also gives moments, small or large, to many metals that have no magnetic order."], "caution": "Some of these results are doubtful; see the notes after them.", "structure": {"cell": {"a": 8.668, "c": 4.692}, "sites": [["Y", "2a", 0, 0, 0], ["Mn", "8f", 0.25, 0.25, 0.25], ["Fe", "8i", 0.3611, 0, 0], ["Fe", "8j", 0.2639, 0.5, 0]], "relaxed_in": "r²SCAN", "starting_structure": "a calculated one from the Alexandria database"}, "values": {"magnetic_order": "antiferromagnetic", "kind_of_order_is_decided_in_this_method": true, "net_moment_μB_per_formula_unit": 0.0, "site_moments_μB": {"Mn": [2.79, -2.79], "Fe1": [2.81, -2.81], "Fe2": [2.62, -2.62]}, "list_of_orders": [{"order": "the ground state's order (spins opposed in all of the Mn–Mn pairs at 2.35 Å, half of the Fe2–Mn pairs at 2.47 Å, none of the Fe1–Fe2 pairs at 2.58 Å, none at 4.21 Å and all of the Mn–Mn pairs at 4.33 Å)", "energy_meV_per_magnetic_atom": -85}, {"order": "spins opposed in all of the Mn–Mn pairs at 2.35 Å, half of the Fe2–Mn pairs at 2.47 Å, none of the Fe1–Fe2 pairs at 2.58 Å, none at 4.21 Å and none of the Mn–Mn pairs at 4.33 Å", "energy_meV_per_magnetic_atom": -76}, {"order": "Fe opposed to Mn (spins opposed in none of the Mn–Mn pairs at 2.35 Å, all of the Fe2–Mn pairs at 2.47 Å, none of the Fe1–Fe2 pairs at 2.58 Å, none at 4.21 Å and none of the Mn–Mn pairs at 4.33 Å)", "energy_meV_per_magnetic_atom": -1.7}, {"order": "parallel spins (0.7 μB on Mn)", "energy_meV_per_magnetic_atom": 0}]}, "ground_state": {"method": "r²SCAN", "program": "dft", "energy_above_hull_meV_per_atom": 182}, "notes_on_the_results": {"notes": ["By their coarse meshes of k-points, the list's energies can be several meV off.", "Spins are opposed in all of the Mn–Mn pairs at 2.35 Å and in none of the Fe1–Fe1 pairs at 2.41 Å.", "This is the lowest state found from 35 collinear starts. The list's distances and energies, per Mn or Fe atom, are from rougher runs with fewer k-points, on one structure close to the final one. With the two compared states relaxed and with the full k-points, this state lies 62 meV per Mn or Fe atom below parallel spins. The list leaves out further states, from +50 up.", "In its magnetic order, a distortion shifts atoms by up to 0.03 Å, which is averaged out in the structure that is given."]}}